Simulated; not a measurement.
{"formula": "Mn3SnN", "space_group": "Pm-3m", "property": "electric field gradients and quadrupole couplings", "method": {"name": "r²SCAN", "program": "dft", "known_error": "In our tests on 74 crystals, none a known magnet or with a U, 83 quadrupole couplings lay typically 10% from the measured ones, but small ones can be far off, and in four salts with nearly degenerate d orbitals Fe's Mössbauer splittings were mostly 1.6 to 3 times too large."}, "notes": ["The gradients are for atoms at rest. Vzz is the tensor's principal value of largest size. A coupling is the size of eQVzz/h, for the isotope's tabulated quadrupole moment Q (Stone, IAEA, INDC(NDS)-0833, 2021).", "Spin–orbit coupling is left out, which can move the gradients at and beside Sn. In our tests it moved some heavy elements' by next to nothing, and Bi's in Bi₂Se₃ by over half.", "The gradients are those of the magnetic state, whose order, uneven filling of the orbitals or slight distortion can give a site a gradient or an asymmetry that the structure's symmetry forbids. Where it makes a site's atoms differ, the largest is given. An NQR line leaves out the hyperfine field of that order, which would split it.", "The remaining notes are on the crystal's structure and ground state.", "A non-collinear magnetic order, of which none was calculated, may be lower.", "r²SCAN can give a metal moments that are too large, or that the real one lacks, and can choose the wrong order.", "r²SCAN's large moments on Mn made several metals' volumes over 5% too large in our tests."], "caution": "Some of these results are doubtful; see the notes after them.", "structure": {"cell": {"a": 4.087}, "sites": [["Mn", "3c", 0, 0.5, 0.5], ["Sn", "1a", 0, 0, 0], ["N", "1b", 0.5, 0.5, 0.5]], "relaxed_in": "r²SCAN", "starting_structure": "a calculated one from the Materials Project"}, "values": {"sites": {"Mn": {"Vzz_1e21_V_per_m2": -6.5, "asymmetry": 0.29, "Vzz_axis": "towards a neighbouring N", "isotope": "55Mn", "quadrupole_coupling_size_MHz": 51.9, "highest_NQR_line_MHz": 15.3}, "Sn": {"Vzz_1e21_V_per_m2": 4.65, "asymmetry": 0.0}, "N": {"Vzz_1e21_V_per_m2": 0.84, "asymmetry": 0.0, "isotope": "14N", "quadrupole_coupling_size_MHz": 0.417, "highest_NQR_line_MHz": 0.313}}}, "ground_state": {"method": "r²SCAN", "program": "dft", "energy_above_hull_meV_per_atom": 0, "magnetic_order": "antiferromagnetic", "kind_of_order_is_decided_in_this_method": false}, "notes_on_the_results": {"notes": ["By Löwdin's projections, Mn's d orbitals hold 5.66 electrons, and dxy + dx²−y² − (dxz + dyz)/2 − dz² is +0.11, with z along the axis of Vzz. These counts move charge from anions to cations, so they compare only between sites with like neighbours, and to about 0.03 electron. A positive imbalance makes Vzz more positive, but uneven p orbitals, which aren't counted, often outweigh it.", "At Sn and N, a coarser mesh of k-points may change the gradient by up to a quarter, or by 0.04 × 10²¹ V/m² where it is small.", "The remaining notes are on the crystal's structure and ground state.", "The magnetic order is undecided, since the lowest states are too close to rank with confidence.", "In its magnetic order, a distortion strains the crystal by up to 2.7%, which is averaged out in the structure that is given."]}, "run_times": {"this_property": ["r²SCAN single point with electric field gradients, 2 runs (10 atoms, spin-polarised): 30 s (11×11×11 k-mesh) and 2.2 min (15×15×15 k-mesh) on 16 vCPUs.", "r²SCAN single point (10 atoms, 9×9×9 k-mesh, spin-polarised): 21 s on 16 vCPUs (AMD EPYC).", "Together these used 50 vCPU-minutes."]}}